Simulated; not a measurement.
{"formula": "Zn3O(SO4)2", "space_group": "P2_1/m", "property": "point defect", "of": {"defect": "Li on Zn's site", "site": ["Zn", "2e", 0.3743, 0.25, 0.2572]}, "method": {"name": "r²SCAN supercell at one k-point, searched from several starting structures in PBEsol, corrected for its size, and set against HSE06's band edges", "program": "VASP 6.6.1, with our DFT code for the band edges and the permittivity, and pydefect 0.10.1 for the correction", "known_error": "Twenty-four acceptors' levels were 0.26 eV from measured ones on average, and mostly too deep, and localised holes were up to 0.8 eV too deep; formation energies were 0.5 eV off for Schottky and Frenkel pairs, nearly all in halides, and a like calculation of neutral oxygen vacancies was 0.8 eV off."}, "notes": ["The remaining notes are on the crystal's structure and ground state.", "The gap in r²SCAN is typically 20 to 30% too narrow, by our tests."], "caution": "Some of these results are doubtful; see the notes after them.", "structure": {"cell": {"a": 7.397, "b": 6.651, "c": 7.934, "beta": 117.83}, "sites": [["Zn", "2a", 0, 0, 0], ["Zn", "2e", 0.1662, 0.25, 0.7778], ["Zn", "2e", 0.3743, 0.25, 0.2572], ["S", "2e", 0.5556, 0.25, 0.7143], ["S", "2e", 0.8489, 0.25, 0.3], ["O", "2e", 0.1301, 0.25, 0.008], ["O", "2e", 0.3983, 0.25, 0.5135], ["O", "2e", 0.4529, 0.25, 0.8351], ["O", "2e", 0.6333, 0.25, 0.2556], ["O", "2e", 0.9775, 0.25, 0.506], ["O", "4f", 0.1085, 0.5698, 0.7869], ["O", "4f", 0.3108, 0.5703, 0.2422]], "relaxed_in": "r²SCAN", "starting_structure": "a measured one from the Crystallography Open Database"}, "values": {"host_band_gap_eV": 5.62, "stable_charges": [0, -1], "further_charges_may_be_stable": true, "transition_levels": [{"charges": "0/-1", "above_valence_band_eV": 1.32, "below_conduction_band_eV": 4.3, "kind": "hole localised at the defect"}], "formation_energy_with_fermi_level_at_valence_band_top_eV": {"0": 1.61, "-1": 2.93}, "formation_energy_with_fermi_level_in_mid_gap_eV": 0.12, "growth_for_these_energies": {"favours_the_defect": "most", "chemical_potentials_from_elements_at_0_K_eV": {"Li": -3.53, "Zn": -2.17}, "in_equilibrium_with": ["the phases into which the crystal would decompose, in its place", "O₂ gas at 1000 K and 1 bar", "solid ZnO from the Materials Project", "solid ZnSO₄ (structure by analogy)", "solid Li₂SO₄ from the Materials Project"]}, "unpaired_electrons": {"0": 1, "-1": 0}, "capture_of_a_carrier": {"charge_before": 0, "captures": "electron", "zero_phonon_line_eV": 4.3, "relaxation_energy_eV": 1.4, "mean_phonon_energy_meV": 56, "huang_rhys_factor": 25.2, "classical_barrier_to_nonradiative_capture_eV": 1.5, "emission_peak_if_radiative_eV": 2.9, "emission_width_at_300_K_eV": 0.74}}, "ground_state": {"method": "r²SCAN", "program": "our DFT code", "energy_above_hull_meV_per_atom": 6, "magnetic_order": "none"}, "notes_on_the_results": {"notes": ["Charges from +1 to −1 were calculated, in a supercell of 84 atoms whose images lie 9.9 Å apart. There, at one mean-value k-point, away from Γ, VASP relaxed ten defect structures with PBEsol, and then, with r²SCAN, the best at each charge that the defect held. A relaxation stops, often at its first step in the second functional, once it is predicted to gain under 4 meV more in the first or 8 meV in the second, and that gain is counted. One that runs out of steps may have up to 50 meV left. The size correction (after Kumagai and Oba) uses a static permittivity of 7.2 to 14.0 by axis. Of three sites it is on the one that is lowest at a charge of −1, by 0.06 and 0.35 eV in PBEsol. Its other charges were started only there, and on another site its levels may differ.", "Aligned by the mean electrostatic potential, HSE06's valence-band top lies 0.96 eV below r²SCAN's, and its conduction-band bottom 0.51 eV above r²SCAN's, whose gap is 4.15 eV with the supercell's settings. Unless it is said below, a deep level stays put while those edges move, so its depth changes by that edge's shift.", "At the level (0/−1) the hole is localised on a single O (one with 1 Li and 3 Zn neighbours). Its energy is taken from the orbital that it empties, in the distorted cell with that orbital filled, since r²SCAN would spread it out, and moves with the valence-band top from r²SCAN to HSE06. It isn't known whether the defect can turn positive, since no starting structure put a second hole into the first one's distortion.", "At a charge of −1, it has 5 O at 1.88 to 2.23 Å, where Zn had 5 O at 1.92 to 2.17 Å. At a charge of 0 the defect has the localised hole. 80% of its orbital is on one O. The O's 3 bonds to Zn, of 1.87 to 1.91 Å, lengthen by 0.06 Å, and its bond to Li, of 1.99 Å, lengthens by 0.66 Å. The O moves 0.39 Å relative to those neighbours.", "These energies put the crystal 6 meV per atom above its competing phases of other formulas, which is within the functional's error, so it is taken as level with them, which narrows the chemical potentials' range or fixes them.", "At a charge of 0 the defect can capture an electron from the conduction-band bottom, which frees 4.30 eV. The atoms then move, by 3.9 amu^½ Å in mass-weighted distance, and give 1.40 eV to phonons, so the emission peaks at 2.90 eV. Of that relaxation, 0.44 eV is the correction for the cell's size, mostly for the ions' polarisation beyond it. The motion and its forces are only those within the cell. By the forces that set off that motion, the phonons' mean energy is 56 meV, and so the Huang–Rhys factor is 25. That makes the band 0.66 eV wide at half its height in the cold, and 0.74 eV at 300 K. The two states' parabolas cross 1.5 eV up, which is the classical barrier to capture without light. Any error in HSE06's gap passes into these energies. Stiff modes rule the phonons' mean energy, so the Huang–Rhys factor is a lower bound. In our tests in GaN, this method's emission peaks were 0.15 to 0.9 eV too low.", "By this method a hole also traps itself in the perfect crystal, by 0.58 eV, so no more than the rest of its depth binds it to the defect.", "O₂ is taken as no richer than at 1000 K and 1 bar, and all else is at 0 K. With the Fermi level less than 2.68 eV below the conduction-band bottom its energy is below zero, so it would form until it had pushed the Fermi level back.", "Only the nearest neighbours are listed, so longer bonds may be left out. HSE06 often makes so wide a gap too narrow, by a few tenths of an eV or, in the widest, by over 2 eV, so levels may lie further from one edge or both than is given, and one just inside the true gap may be missed. The edges' error also passes into the formation energies of charged states, and of those with a shallow or localised carrier."]}, "run_times": {"this_property": ["Our DFT code, r²SCAN single point (28 atoms, 36 k-points): 11 s on 4 vCPUs (AMD EPYC).", "Our DFT code, HSE06 single point (28 atoms, 20 k-points): 59 s on 16 vCPUs (AMD EPYC).", "Our DFT code, r²SCAN single point with band energies (28 atoms, 64 k-points, bands at 4 k-points): 9 s on 16 vCPUs (AMD EPYC).", "Our DFT code, r²SCAN DFPT Γ-point phonons, permittivity and Born charges with their ground state (28 atoms, 36 k-points, further k-points of its own for the field's response): 91 s on 16 vCPUs (AMD EPYC).", "pydefect, finite-size charge corrections, 18 runs: 2 to 5 s each on 4 vCPUs (AMD EPYC), summing to 45 s.", "Its runs, timed or not, include those on the perfect crystal, and any on an element, but not those behind its hull of competing phases."]}}